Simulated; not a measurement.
{"formula": "Ba2CeUS6", "space_group": "P2_1/c", "property": "Bader charges", "method": {"name": "r²SCAN+rVV10, with Bader's analysis of the density", "program": "our DFT code", "known_error": "In our tests on over 100 crystals, our DFT code's and VASP's mean charges of an element differed by 0.01 e in the median, and by about 0.3 e at most, in perchlorates, where our DFT code's match a calculation with all the electrons."}, "notes": ["A Bader charge is not an oxidation state: in a salt it's usually smaller, and in an alloy it also counts how the atoms share the space.", "Our own script averages the atoms' charges, and gives any maximum of the density on a bond between two like atoms of a non-metal or metalloid to those atoms.", "The values leave out spin–orbit coupling.", "The remaining notes are on the crystal's structure and ground state.", "r²SCAN leaves the 4f electron of trivalent Ce at the Fermi level, which can make an insulator a metal. A partly filled 4f shell has several states in r²SCAN, and a calculation can end in one that is up to 0.1 eV per atom above the lowest.", "A partly filled 5f shell has several states in r²SCAN, and a calculation can end in one that is up to 0.1 eV per atom above the lowest, with another gap and another ranking of the magnetic orders.", "The ground state's moments on uranium are the spins alone, without the orbital moments that spin–orbit coupling brings. The real moments on uranium, and their order, may be quite different, or they may vanish.", "r²SCAN puts the filled 5f levels of uranium too high and the empty ones too low, so the real gap may be much wider than r²SCAN's.", "r²SCAN+rVV10 can choose the wrong magnetic order, or give one to a crystal that really has none."], "caution": "Some of these results are doubtful; see the notes after them.", "values": {"mean_charges_e": null}, "structure": {"cell": {"a": 7.224, "b": 7.544, "c": 12.651, "beta": 124.68}, "sites": [["Ba", "4e", 0.2685, 0.0656, 0.7499], ["Ce", "2a", 0, 0, 0], ["U", "2d", 0.5, 0, 0.5], ["S", "4e", 0.1648, 0.0249, 0.2591], ["S", "4e", 0.2548, 0.6915, 0.0479], ["S", "4e", 0.3623, 0.2094, 0.0507]], "relaxed_in": "r²SCAN+rVV10", "starting_structure": "a calculated one from the Alexandria database"}, "ground_state": {"method": "r²SCAN+rVV10", "program": "our DFT code", "energy_above_hull_meV_per_atom": 0, "magnetic_order": "antiferromagnetic", "kind_of_order_is_decided_in_this_method": false}, "notes_on_the_results": {"notes": ["A run for this analysis departs from the ground state's: a moment differs by 1.88 μB. So one of the two isn't converged, or they are in different states. For that reason its figures, which follow, don't count as the crystal's values.", "Bader charges, in e, as each element's mean: Ba +1.53, Ce +1.88, U +2.19 and S −1.19.", "The atoms' regions have mean volumes, in Å³, of: Ba 27.5, Ce 19.8, U 18.2 and S 31.7.", "The remaining notes are on the crystal's structure and ground state.", "The magnetic order is undecided, since the lowest states are too close to rank with confidence."]}, "run_times": {"this_property": ["Our DFT code, r²SCAN+rVV10 single point with Bader charges, with its SCF unconverged (20 atoms, 168 k-points, spin-polarised): 9.3 min on 16 vCPUs (Intel Xeon).", "Our DFT code, r²SCAN+rVV10 single point with Bader charges (20 atoms, 168 k-points, spin-polarised): 41 min on 32 vCPUs (Intel Xeon).", "Together these used 25 vCPU-hours."]}}